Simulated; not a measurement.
{"formula": "Sm2PuN4", "space_group": "Pbam", "property": "magnetic ground state among collinear orders", "method": {"name": "r²SCAN", "program": "our DFT code", "known_error": "On compounds of Ce, Yb and the actinides in our tests, it told rightly whether a magnet has a net moment or is an antiferromagnet in 29 of 41, and gave moments to 30 of 43 that have no magnetic order."}, "notes": ["The moments are spins alone, and a site's is that within a sphere whose radius is about 0.4 of its atom's shortest bond.", "A label such as N1 counts that element's sites, in the structure's order.", "The values with spin–orbit coupling rest on a further run, with no atom moved and the spins started along c. All the others leave it out. That run, and the one without it on the same k-points, are VASP's in r²SCAN, since our DFT code can't add it with our PAW files that hold 4f electrons in the core. VASP's hold them there too. A small change in an actinide's spin doesn't show that the coupling matters little.", "Sm is calculated as trivalent, with its 4f electrons held in the core, so their moment and levels are left out. Its PAW file is pslibrary's, regenerated with an added f projector that was set by agreement with VASP.", "Sm's empty 4f level may really lie below the conduction band, and narrow the gap.", "A partly filled 5f shell has several states in r²SCAN, and a calculation can end in one that is up to 0.1 eV per atom above the lowest, with another gap and another ranking of the magnetic orders.", "The moments on plutonium are the spins alone, without the orbital moment, which opposes the spin and is usually as large or larger. The real moments on plutonium, and their order, may be quite different, or they may vanish.", "r²SCAN puts the filled 5f levels of plutonium too high and the empty ones too low, so the real gap may be much wider than r²SCAN's.", "With spin–orbit coupling a gap in r²SCAN is usually too narrow, so it needn't be nearer the real one than the gap without.", "The ground state's values with spin–orbit coupling are our DFT code's without it, plus the changes that VASP finds in r²SCAN, since our DFT code can't add it with our PAW files that hold 4f electrons in the core."], "caution": "Some of these results are doubtful; see the notes after them.", "values": {"magnetic_order_without_4f_moments": "antiferromagnetic", "kind_of_order_is_decided_in_this_method": true, "net_moment_without_4f_moments_μB_per_formula_unit": 0.0, "site_moments_without_4f_moments_μB": {"Pu": [2.03, -2.03], "N1": [0.11, -0.11], "N2": [0.11, -0.11]}, "with_spin_orbit": {"sizes_of_spin_moments_without_4f_moments_μB": {"Pu": 1.85}}, "without_it_on_the_same_k_points": {"sizes_of_spin_moments_without_4f_moments_μB": {"Pu": 2.01}}, "list_of_orders": [{"order": "the ground state's order (spins opposed in none of the Pu–Pu pairs at 3.58 Å, half at 5.67 Å and all at 5.96 Å)", "energy_meV_per_magnetic_atom": -2.6}, {"order": "spins opposed in none of the Pu–Pu pairs at 3.58 Å, all at 5.67 Å and none at 5.96 Å", "energy_meV_per_magnetic_atom": -1.6}, {"order": "spins opposed in none of the Pu–Pu pairs at 3.58 Å, half at 5.67 Å and none at 5.96 Å", "energy_meV_per_magnetic_atom": -0.8}, {"order": "parallel spins", "energy_meV_per_magnetic_atom": 0}, {"order": "spins opposed in all of the Pu–Pu pairs at 3.58 Å, none at 5.67 Å and none at 5.96 Å", "energy_meV_per_magnetic_atom": 56}]}, "structure": {"cell": {"a": 5.964, "b": 9.647, "c": 3.579}, "sites": [["Sm", "4g", 0.0735, 0.3227, 0], ["Pu", "2b", 0, 0, 0.5], ["N", "4g", 0.2308, 0.0499, 0], ["N", "4h", 0.1324, 0.8126, 0.5]], "relaxed_in": "r²SCAN", "starting_structure": "a calculated one from the Alexandria database"}, "ground_state": {"method": "r²SCAN", "program": "our DFT code", "energy_above_hull_meV_per_atom": 0}, "notes_on_the_results": {"notes": ["By their coarse meshes of k-points, the list's energies can be several meV off.", "Spins are parallel out to 3.58 Å, and opposed in half of the Pu–Pu pairs at 5.67 Å and in all at 5.96 Å. The spins form (100) layers 3.0 Å apart, two up and two down.", "This is the lowest state found from ten collinear starts. The list's distances and energies, per Pu, are from rougher runs with fewer k-points, on the structure relaxed from parallel spins. With the full k-points, and relaxed only where that promised a gain, this state lies 2.5 meV per Pu below parallel spins. Relaxing this order promised next to no gain, so its structure is the one to which the parallel start relaxed. The list leaves out further states, from +29 up.", "The ground state's band edges weren't searched for again with spin–orbit coupling, so its gap with that may be too wide."]}}